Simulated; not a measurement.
{"property": "binding of a point defect to a dislocation", "host": "Si", "host_structure": "diamond-cubic", "dislocation": "90° Shockley partial", "burgers_vector": "1/6⟨112⟩, 2.22 Å long", "line": "⟨110⟩", "glide_plane": "{111}", "form": "glide set, with the double-period reconstruction", "defect": "interstitial O", "series": ["Interstitials at the 90° Shockley partial (double period) in Si, by defect", "Interstitial O at the dislocations of Si, by dislocation", "Interstitial O at the 90° Shockley partial (double period) in diamond-cubic elements, by host"], "definition": "The defect's energy in the perfect crystal less that at its best place found at the core, each over the same cell without it, so that a positive value means attraction. The defect is defined by the atoms added and removed, and may take any shape. The main value has the Fermi level at the middle of each method's own gap, and on each side the charge that HSE06 makes stable there, among those found. The cores' own bands keep their filling.", "cell": "A periodic cell of 576 atoms, 15.4 Å long along the line, has two straight dislocations of opposite sign, joined by a ribbon of intrinsic stacking fault. Each lies 19 Å from the nearest other, and the cell was strained to cancel its mean stress, except along the line. One dislocation takes the defect.", "method": "Plane-wave PAW DFT in our DFT code, at 0 K, with no vibrations or spin–orbit coupling. Every run has a cutoff of 330 eV (the middle of its fade, and below the program's default for many elements) and Gaussian smearing of 0.01 eV. r²SCAN relaxed the structures, at its own lattice. The values in HSE06 and a dielectric-dependent r²SCAN hybrid (8.5% exact exchange, which is 1/ε∞ in r²SCAN) are single points on those. Each supercell's energy follows our DFT code's search for lower electronic states, magnetic ones included. The reference is a perfect supercell of 576 atoms with the same length along the line. Forces are under 0.02 eV/Å, at the k-point (¼, ¼, ¼). Charged cells have Kumagai and Oba's correction, with r²SCAN's static permittivity (a mean of 11.7), and the two cells are aligned by the potential at the atoms farthest from the cores. A charge counts only where our own test finds its carriers bound to the defect, and not spread through the cell or along a core. A carrier that only a hybrid's own relaxation would trap is missed.", "search": "At the core the learned potential PET-MAD made 96 relaxations, from unlike hollows and other places and from random leaps. At each charge of the main search another learned potential relaxed 76 starts. In 32 more in all, the interstitial had changed places with a near atom. DFT relaxed 5 structures: the lowest of those. The perfect crystal was searched likewise, with 1 in DFT.", "known_errors": "This kind of calculation missed its small check against measurements. In Si, r²SCAN binds neutral O 44% and neutral B 90% more strongly than measured, and neutral Au 53% more weakly, though measurements average over sites. A weaker check of sites, mostly against images of nitride alloys, passed with 9 of 10: in eight cases in GaN, AlN and diamond (four from one experiment) r²SCAN puts the solute on the observed side of the core, as its size alone would, and in GaN it picks the dislocation that gathers more Al, but not the one that gathers more Mg. Binding energies in other hosts, and the charge levels, are unchecked. In 15 repeats, a cell with 1.8 times the atoms changed r²SCAN's binding by 0.025 eV (3%) on average, and by up to 0.08 eV (20%) for a charged dopant in GaAs. In 5, a longer line changed it by 0.016 eV (1%) on average. In 29 random cases, two searches from different seeds, one twice as wide and neither with exchanges of atoms, gave main values within 0.05 eV in 25. For a vacancy and an interstitial in SiC they differed by 0.6 and 0.7 eV (19 and 66%). In 6 cases the energy at some charge differed by over 0.1 eV, so the other charges and the levels are less sure. On 67 bindings in 14 semiconductors, r²SCAN in VASP differed by 0.024 eV (2%) on average, and at most by 0.18 eV (43%), for Cu in InP. That leaves out five in which VASP ended in another spin state, and those in which it gave no value. In 58 tests of r²SCAN, PBEsol and RPBE on small cells, these settings gave forces within 0.5% of those at 600 eV with the default cores.", "doubts": ["Some of these results are doubtful; see the notes after them."], "charge": {"at_the_core": 0, "in_the_perfect_crystal": 0}, "binding_energy_eV": {"r²SCAN": 1.06, "HSE06": 1.07, "dielectric-dependent r²SCAN hybrid": 1.09}, "agreement": "All find attraction. They span 0.03 eV, or 3% of their mean size.", "charge_levels": {"about": "Transitions between the charges that count, in eV above the perfect crystal's valence edge, so with no shallow, hydrogen-like ones. HSE06 has only the charges that r²SCAN makes stable in or near its gap, at the core or in the crystal. The core's are given only within the window in which the clean core stays neutral, as judged by the clean array's bands and by opening a bond to trap two carriers.", "r²SCAN": {"crystal's_gap": 0.77, "in_the_perfect_crystal": "none found", "window": [0.07, 0.59], "at_the_core": "none found", "binding_eV_with_the_Fermi_level_at_the_window's_ends": [1.06, 1.06]}, "HSE06": {"crystal's_gap": 1.15, "in_the_perfect_crystal": "none found", "window": [0.09, 0.97], "at_the_core": "none found", "binding_eV_with_the_Fermi_level_at_the_window's_ends": [1.07, 1.07]}}, "by_place": {"about": "r²SCAN's binding at each unlike place that it relaxed, with the charge 0 there and in the perfect crystal.", "columns": ["x from the core's middle (Å)", "y", "the clean site's volume (% over the crystal's)", "nearest atoms", "binding (eV)"], "rows": [[1.2, 2.7, 4.5, "2 Si at 1.64 Å", 1.06], [-2.2, 2.8, 3.1, "2 Si at 1.64 Å", 0.92], [-2.6, 0.2, 1.1, "2 Si at 1.65–1.66 Å", 0.84], [2.7, 0.2, 1.1, "2 Si at 1.65–1.66 Å", 0.79], [4.9, 0.1, 1.6, "2 Si at 1.63 Å", 0.69]]}, "structures_in_r²SCAN": {"about": "Of the main states. Atoms are given in Å from the guest, with z along the line, and at the core y normal to {111}. The crystal's nearest neighbours are 2.36 Å apart. An interstitial's clean site is the six nearest atoms of the clean cell. A Löwdin charge depends on its basis, and suits only a comparison of the two places.", "clean_core": {"period_ang": 7.7, "in_7.70_ang_of_line": {"rings_of_3_4_5_or_7_atoms": {"5": 4, "7": 8}, "atoms_without_their_four_usual_neighbours": {}}, "shortest_and_longest_bonds_ang": {"Si–Si": [2.31, 2.46]}, "least_and_greatest_bond_angle_deg": [94, 134]}, "at_the_core": {"ang_from_the_core's_middle": 3.0, "side": "away from the extra half-plane (stretched)", "clean_site's_Voronoi_volume_percent_over_the_crystal's": 4.5, "electron's_potential_energy_at_the_clean_site_over_the_far_atoms'_eV": -0.22, "nearest_atoms": "2 Si at 1.64 Å", "host_atoms_that_moved_over_0.3_bonds": 0, "Lowdin_charge_e": -0.79, "moment_added_to_the_cell_muB": 0.0, "atoms": ["O 0.00 0.00 0.00", "Si -1.64 -0.08 0.10", "Si 1.40 0.86 -0.01", "Si 2.45 0.12 1.95", "Si -2.02 -2.38 0.40", "Si 2.49 0.13 -1.96", "Si -2.45 0.82 -1.91", "Si -2.43 0.81 2.09", "Si 1.10 3.23 0.00", "Si -0.56 -3.20 -1.24", "Si 1.65 -3.18 -0.25", "Si -1.04 0.07 -3.71", "Si 2.60 -2.26 1.76", "Si -1.03 0.07 3.95", "Si 1.20 0.90 -3.82", "Si -0.45 -2.24 -3.43", "Si 1.20 0.90 3.85", "Si 2.86 -2.23 -2.01"]}, "in_the_perfect_crystal": {"nearest_atoms": "2 Si at 1.61 Å", "host_atoms_that_moved_over_0.3_bonds": 0, "Lowdin_charge_e": -0.81, "moment_added_to_the_cell_muB": 0.0, "relaxation_volume_from_the_cell's_pressure_ang3": 12.3, "atoms": ["O 0.00 0.00 0.00", "Si 0.61 -0.45 -1.42", "Si -0.90 0.61 1.19", "Si 0.36 -0.28 2.93", "Si 2.75 0.46 -1.22", "Si 0.46 -2.77 -1.21", "Si -0.77 2.93 0.92", "Si -3.03 -0.28 0.92", "Si -0.70 0.47 -3.10", "Si 2.59 0.49 2.74", "Si 3.71 -0.31 0.80", "Si 0.38 -2.63 2.74", "Si 1.51 -3.43 0.80", "Si 1.49 3.60 0.84", "Si 2.61 2.82 -1.10", "Si -2.92 -2.64 0.84", "Si -1.81 -3.43 -1.10", "Si -0.70 2.83 -3.00", "Si -1.83 3.62 -1.07", "Si -2.92 -0.31 -3.00", "Si -4.04 0.49 -1.07"]}}, "notes_on_the_results": {"doubts": ["The measured binding is 0.74 eV, and only 0.2 eV below 650 °C. r²SCAN's strongest at the two partials' lowest forms is 44% above the first."]}, "run_times": ["r²SCAN relaxation of the host alone in the dipole's cell, with a search for lower electronic states, in our DFT code (576 atoms): 339 s on 32 vCPUs (AMD EPYC).", "a search of a defect's sites and shapes, with the learned potential PET-MAD, 2 runs (576 atoms): 320 to 552 s each on 16 vCPUs (AMD EPYC).", "r²SCAN relaxation of the defect in the dipole's cell, with a search for lower electronic states, in our DFT code, 5 runs (577 atoms): 356 to 467 s each on 32 vCPUs (AMD EPYC).", "relaxations with a learned potential, and not DFT, 8 runs (577 atoms): 4 to 23 s each on one shared H100.", "HSE06 single point of the defect in the dipole's cell, with a search for lower electronic states, in our DFT code (577 atoms): 51 s on one H200.", "HSE06 single point of the host alone in the dipole's cell, with a search for lower electronic states, in our DFT code (576 atoms): 44 s on one H200.", "r²SCAN relaxation of carriers that the clean core traps, in the dipole's cell, with a search for lower electronic states, in our DFT code, 2 runs (576 atoms): 328 to 339 s each on 32 vCPUs (AMD EPYC).", "dielectric-dependent r²SCAN hybrid single point of the defect in the dipole's cell, with a search for lower electronic states, in our DFT code (577 atoms): 68 s on one H200.", "dielectric-dependent r²SCAN hybrid single point of the host alone in the dipole's cell, with a search for lower electronic states, in our DFT code (576 atoms): 54 s on one H200.", "r²SCAN relaxation of the host alone in the perfect supercell, with a search for lower electronic states, in our DFT code (576 atoms): 321 s on 32 vCPUs (AMD EPYC).", "r²SCAN relaxation of the defect in the perfect supercell, with a search for lower electronic states, in our DFT code (577 atoms): 422 s on 32 vCPUs (AMD EPYC).", "HSE06 single point of the defect in the perfect supercell, with a search for lower electronic states, in our DFT code (577 atoms): 52 s on one H200.", "HSE06 single point of the host alone in the perfect supercell, with a search for lower electronic states, in our DFT code (576 atoms): 47 s on one H100.", "dielectric-dependent r²SCAN hybrid single point of the defect in the perfect supercell, with a search for lower electronic states, in our DFT code (577 atoms): 75 s on one H200.", "dielectric-dependent r²SCAN hybrid single point of the host alone in the perfect supercell, with a search for lower electronic states, in our DFT code (576 atoms): 56 s on one H200."]}